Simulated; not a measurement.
{"formula": "YRhPdSi2", "space_group": "I-4m2", "property": "plasma frequency and Fermi velocity", "method": {"name": "r²SCAN", "program": "The DFT code and BoltzTraP2 26.3.1", "known_error": "In our tests on 28 metals, its plasma frequencies missed the measured ones by 13% in the median and were mostly too high, most of all in the magnets Fe and FeSn, at 1.7 and 2.6 times the measured."}, "notes": ["BoltzTraP2 interpolated the bands from 556 irreducible k-points. The sums over the Fermi surface are at 300 K, without spin–orbit coupling. The plasma frequency is Drude's, unscreened. All electrons are taken to have one mean free path λ, which isn't calculated. Correlations that make electrons heavier are left out."], "structure": {"cell": {"a": 4.062, "c": 10.013}, "sites": [["Y", "2a", 0, 0, 0], ["Rh", "2c", 0, 0.5, 0.25], ["Pd", "2d", 0, 0.5, 0.75], ["Si", "4e", 0, 0, 0.3824]], "relaxed_in": "r²SCAN", "starting_structure": "a calculated one from the Open Quantum Materials Database"}, "values": {"plasma_frequency_eV": 4.02, "rms_fermi_velocity_1e5_m_per_s": 4.29, "resistivity_times_mean_free_path_1e-16_ohm_m2": 15.8, "lowest_plasma_frequency_eV": 3.22, "highest_plasma_frequency_eV": 5.26, "resistivity_times_mean_free_path_along_best_axis_1e-16_ohm_m2": 10.6, "resistivity_times_mean_free_path_along_worst_axis_1e-16_ohm_m2": 20.9}, "ground_state": {"method": "r²SCAN", "program": "dft", "energy_above_hull_meV_per_atom": 36, "magnetic_order": "none"}, "notes_on_the_results": {"notes": ["The plasma frequency is 3.22 eV in the ab plane and 5.26 along c, with a root mean square of 4.02. On their own k-mesh, these sums have 0.55 states per eV and atom at the Fermi level.", "The resistivity times λ is 20.9 × 10⁻¹⁶ Ω m² in the ab plane and 10.6 along c, with a harmonic mean of 15.8."]}, "run_times": {"this_property": ["r²SCAN single point with band energies, 4 runs (5 atoms, 512 k-points): from 13 s (bands at 89 k-points) to 25 s (bands at 320 k-points) on 4 vCPUs (AMD EPYC), summing to 78 s.", "r²SCAN single point with band energies (5 atoms, 512 k-points, bands at 556 k-points): 10 s on 16 vCPUs (AMD EPYC).", "BoltzTraP2, band interpolation and Boltzmann transport, 3 runs (5 atoms, 4 bands): from 7 s (89 irreducible k-points) to 8 s (556 irreducible k-points) on 4 vCPUs, summing to 23 s.", "Together these used 9.4 vCPU-minutes."]}}